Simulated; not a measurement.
{"formula": "RuGa", "space_group": "C2/m", "property": "relaxed structure and formation energy", "method": {"name": "r²SCAN", "program": "dft", "known_error": "On alloys and other crystals with few anions or none in our tests, it missed measured formation enthalpies by 0.05 eV per atom and volumes by 1.5% on average. Its competing phases and elements may have used any of our builds. Put on one zero, their energies agreed within 0.13 meV per atom in nine of ten, but about one magnetic run in fifty ended in another state."}, "notes": ["A learned potential took the relaxation's first steps, and DFT finished it. No distortion of lower symmetry was looked for, except any that an order of spins or orbitals brings, so the crystal may be unstable against one.", "The hull is built from a list of measured and predicted phases of these elements, in the same method. Most of those were relaxed by a learned potential and then loosely by DFT, which in a few left the potential's cell as it was.", "In our tests the cohesive energies of 22 transition metals missed by 0.4 eV per atom on average, and a compound carries its elements' errors in proportion.", "The states at the Fermi level are averaged over about 0.1 eV.", "The formation energy is relative to hcp Ru and α-Ga."], "values": {"formation_energy_eV_per_atom": -0.262, "energy_above_hull_meV_per_atom": 67, "cohesive_energy_eV_per_atom": 4.83, "band_gap_eV": 0.0, "states_at_fermi_level_per_eV_per_atom": 0.37, "unenhanced_sommerfeld_coefficient_mJ_per_K2_per_mol_of_atoms": 0.86, "density_g_per_cm3": 10.24, "volume_Å3_per_atom": 13.85, "magnetic_order": "none", "dimensions_of_bonding": 3, "is_polar": false, "nearest_neighbours_Å": {"Ru–Ga": 2.55}, "neighbours": {"Ru": "7 Ga at 2.55 to 2.64 Å and 5 Ru (2 at 2.72, 2 at 2.88 and 1 at 3.00 Å)", "Ga": "7 Ru at 2.55 to 2.64 Å and 5 Ga (1 at 2.79, 2 at 2.88 and 2 at 2.96 Å)"}, "lowest_mixture_of_other_formulas": [{"formula": "RuGa2", "space_group": "Fddd", "share_of_atoms": 0.75, "formation_energy_eV_per_atom": -0.439, "structure_is_from": "the Materials Project"}, {"formula": "Ru", "share_of_atoms": 0.25}], "energy_above_that_mixture_meV_per_atom": 67}, "measured": ["Measured on GaRu (Pm-3m): formation enthalpy -70.8 kJ/mol, or -0.3669 eV/atom (powder, high-temperature direct synthesis calorimetry).", "Measured on GaRu (Pm-3m): formation enthalpy -70.8 kJ/mol, or -0.367 eV per atom (give or take 0.024, by direct synthesis calorimetry).", "Measured on GaRu (Pm-3m): formation enthalpy -70.8 kJ/mol (give or take 0.024, by direct synthesis calorimetry).", "Measured on GaRu (Pm-3m): volume 13.64 Å³/atom (diffraction)."], "structure": {"cell": {"a": 9.341, "b": 2.881, "c": 4.342, "beta": 108.52}, "sites": [["Ru", "4i", 0.1327, 0, 0.3047], ["Ga", "4i", 0.386, 0, 0.1999]], "relaxed_in": "r²SCAN", "before_relaxation": {"source": "a calculated one from the Alexandria database", "space_group": "C2/m", "cell": {"a": 9.444, "b": 2.91, "c": 4.386, "beta": 108.67}, "sites": [["Ru", "4i", 0.1325, 0, 0.3053], ["Ga", "4i", 0.3854, 0, 0.1991]]}}, "notes_on_the_results": {"notes": ["Another structure of this formula, a measured one (COD 1523920) in space group Pm-3m, lies 63 meV per atom below the crystal. That structure has a formation energy of −0.325 eV per atom and 13.5 Å³ per atom, and is listed with 2 atoms in its primitive cell. On its own mesh of k-points, that structure's gap is zero in r²SCAN.", "No lower state came from starting with parallel or opposed spins."]}, "run_times": {"relaxation_and_ground_state": ["The learned potential PET-MAD, first guess at the structure, which DFT may not use (4 atoms): 11 s on 4 vCPUs (AMD EPYC).", "r²SCAN single point, 11 runs: from 8 s (4 atoms, 160 k-points, spin-polarised) to 26 s (8 atoms, 324 k-points, spin-polarised, light settings) on 4 vCPUs (Intel Xeon), summing to 2.9 min.", "r²SCAN single point (8 atoms, 320 k-points, spin-polarised, light settings): 4 s on 16 vCPUs (AMD EPYC).", "r²SCAN relaxation, 2 runs (4 atoms): 10 s (800 k-points, 7 steps) and 25 s (4,096 k-points, 6 steps) on 16 vCPUs (Intel Xeon).", "r²SCAN single point with band energies (4 atoms, 972 k-points, bands at 1,054 k-points): 6 s on 16 vCPUs (Intel Xeon).", "Together these used 24 vCPU-minutes."]}}